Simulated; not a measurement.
{"step": "CNH* → CN* + H*", "face": "C54-TiSi₂(111)", "about": "Part of a network of reactions for the thermal atomic layer deposition of TiSi2 on itself. The slab was cut from the crystal at rev-vdW-DF2's lattice (a = 4.805, b = 8.267, c = 8.541 Å), and is 6.9 Å thick, with its lowest 42% of atoms held and Si outermost. In rev-vdW-DF2 it had the lowest surface energy of 26 endings of 9 low-index faces that aren't polar, each in its smallest cell, at chemical potentials midway between those of the film's equilibria with its two neighbouring solids. In rev-vdW-DF2's tests of this slab with Cl, CO and an adatom, a finer k-mesh than the energies' moved an energy of adsorption by up to 0.01 eV (1.1%), a wider cell (where the site was the same) by 0.006 eV (0.5%), and more held layers by 0.04 eV (3.5%), where the percentages are of those energies' mean size. The film is taken to be this form of the crystal, though it may grow in another, or be amorphous.", "method": "Plane-wave PAW DFT in our DFT code. rev-vdW-DF2 made the structures and vibrations, from starts that learned potentials proposed, and r²SCAN+rVV10, optB88-vdW and RPBE are single points on those structures. optB88-vdW is close kin to rev-vdW-DF2, so their agreement shows little, and RPBE has no dispersion, so it binds large fragments too weakly. A star marks what is adsorbed. Each fragment is alone in its cell on a clean face, where a film that grows is crowded and rough. Energies are electronic, with no zero-point energy unless they say so. The slab is Ti24Si48, with its lowest 30 atoms held, in a cell of 1.36 nm² by 22.5 Å, with a dipole correction. Its k-mesh is 2×2 shifted for structures and 3×3 for energies, which are extrapolated from a Gaussian smearing of 0.2 eV. Each energy had a search for lower electronic states. rev-vdW-DF2's also tested for a magnet, and the other methods have spin only where it found one. Wavenumbers are with the slab held still, so by the reduced mass the stretch of a bond to one of its atoms is too low, by up to about half where that atom is much the lighter. Reactants and products are each at their lowest found, and apart, from runs that aren't among those timed here. Atoms count as bonded within 1.22 times the sum of their covalent radii plus 0.1 Å, and hollows of different stacking aren't told apart.", "search": "The learned potential PET-MAD began 18 scans and 40 guesses with the bonds half made, and refined the lowest, which it also tried at 24 other places. Another learned potential climbed from 32 copies of the lowest tops. DFT tried 3 of the lowest paths, and a lower one may exist. Moves between sites and conformers are taken to be faster than the step. One calculator jumped between all these structures, which is the likely cause of any warning on its trajectory's energy.", "known_errors": ["Against 15 barriers of small molecules on Ru, Rh, Ir and NiAl, derived from measurements (three are those of functionals that match molecular beams, one of them RPBE), the mean absolute error was 0.41 eV (46% of the mean size) in rev-vdW-DF2, 0.50 (55%) in r²SCAN+rVV10, 0.35 (39%) in optB88-vdW and 0.16 (18%) in RPBE. On average rev-vdW-DF2 put the 7 from the gas 0.56 eV (77%) too low, the 5 splittings on the surface 0.29 eV (31%) too low and the 3 recombinations 0.28 eV (22%) too high. In rev-vdW-DF2, 29 differences between them of over 0.2 eV (0.87 on average) were 58% off, and 86% had the right sign. So rev-vdW-DF2 missed our pass mark (0.2 eV and 25%, with differences under 50% off and 85% right in sign). RPBE met it. Trends between faces are barely tested. No measured case had a halogen, a precursor or a large ligand, or was on Mo or a silicide.", "A random 162 steps were searched again on PET-MAD alone, about three times as hard and from another seed. In rev-vdW-DF2 its top was over 0.1 eV lower (about 14% of a typical barrier) in 24, and that much higher in 11. Only 10 of the lower ones were converged saddles that lead to the products, and those were at most 0.5 eV lower.", "As a test of the program alone, VASP made r²SCAN+rVV10 single points on the same structures for 1099 steps of smaller fragments without spin. Its barriers differed from our DFT code's by a mean 0.004 eV (0.6% of their mean size), and by at most 0.03."], "outcome": "The top is a saddle that was converged on DFT's forces, with a negative curvature along its mode. DFT relaxations from its two sides gave the structures before and after it. Those could stop at 0.05 eV/Å, so either may be a shelf and no true minimum.", "top_above_the_reactants_eV": {"rev-vdW-DF2": 1.04, "r²SCAN+rVV10": 1.07, "optB88-vdW": 1.09, "RPBE": 0.96, "range": "0.13 eV, 13% of their mean size (0.05 eV without RPBE)"}, "reaction_energy_eV": {"rev-vdW-DF2": -0.01, "r²SCAN+rVV10": 0.06, "optB88-vdW": 0.0, "RPBE": 0.03, "range": "0.07 eV, of values near zero (0.07 eV without RPBE)", "signs": "too near zero to tell"}, "rates": {"about": "By transition-state theory, at kT/h over the highest in free energy of the top and the two sides, with no tunnelling, diffusion or count of equivalent paths. Where two fragments meet, a constant is per site, and is to be multiplied by both coverages. The adsorbate's atoms vibrate harmonically on a rigid slab, with imaginary modes and those under 50 cm⁻¹ raised to that, which understates the entropy of what is loosely bound.", "°C": [200, 300, 400], "forward": {"rev-vdW-DF2_zero_point_change_to_the_top_eV": -0.2, "rev-vdW-DF2_prefactor_over_the_top_at_300_°C_per_s": "1.4e+13", "log10_rate_constant_per_s": {"rev-vdW-DF2": [4.1, 5.7, 6.9], "r²SCAN+rVV10": [3.8, 5.5, 6.7], "optB88-vdW": [3.6, 5.3, 6.5], "RPBE": [4.9, 6.4, 7.5], "range": [1.3, 1.1, 1.0], "range_without_RPBE": [0.5, 0.4, 0.4]}}, "backward": {"rev-vdW-DF2_zero_point_change_to_the_top_eV": -0.07, "rev-vdW-DF2_prefactor_over_the_top_at_300_°C_per_s": "1.0e+13", "log10_rate_constant_per_s": {"rev-vdW-DF2": [2.4, 4.3, 5.7], "r²SCAN+rVV10": [2.9, 4.7, 6.0], "optB88-vdW": [2.1, 4.0, 5.4], "RPBE": [3.7, 5.4, 6.6], "range": [1.6, 1.4, 1.2], "range_without_RPBE": [0.8, 0.7, 0.6]}}}, "in_rev-vdW-DF2": {"apart": {"CNH*": "C to 2 Si and 2 Ti; N to 1 Si and 1 Ti", "CN*": "C to 2 Ti; N to 1 Si and 1 Ti", "H*": "H to 1 Si and 1 Ti"}, "along_the_path": {"before": {"eV_against_the_top_on_the_structures_mesh": -0.98, "parting_N2–H3_Å": 1.02, "bonded": "C to 2 Si and 2 Ti; N to 1 Si and 1 Ti"}, "top": {"eV_against_the_top_on_the_structures_mesh": 0.0, "parting_N2–H3_Å": 1.5, "bonded": "C to 2 Si and 2 Ti; N to 1 Si and 1 Ti; H to 1 Si and 1 Ti"}, "after": {"eV_against_the_top_on_the_structures_mesh": -0.33, "parting_N2–H3_Å": 2.54, "bonded": "C to 2 Si and 2 Ti; N to 1 Si and 1 Ti; H to 1 Si and 1 Ti"}}, "at_the_top": {"bonds_to_the_slab_Å": {"C1–Si(s)": [1.86, 2.16], "C1–Ti(s)": [2.23, 2.27], "N2–Si(s)": [1.81], "N2–Ti(s)": [2.32], "H3–Si(s)": [1.82], "H3–Ti(s)": [1.94]}, "own_bonds_Å": {"C1–N2": 1.35}, "bader_charge_e": -2.25, "bader_charges_e": {"C1": -0.78, "N2": -1.37, "H3": -0.11}, "work_function_eV": {"clean": 4.68, "with_it": 4.77}, "d_band_centre_of_the_bonded_atoms_when_clean_eV": 1.08, "largest_move_of_a_slab_atom_Å": 0.33, "wavenumbers_cm-1": "1063i 260 332 390 484 535 856 1186 1188", "structure_Å": "C1 0.00 0.00 0.26; N2 -0.59 -1.05 0.86; H3 -2.09 -1.19 0.76; Ti(s) 1.14 0.36 -1.66; Ti(s) -1.84 -0.33 -0.97; Si(s) 0.08 -2.01 -0.52; Si(s) -0.39 1.82 0.23; Si(s) -3.48 -2.06 -0.01"}}, "notes_on_the_results": {"doubts": ["CNH* moves an atom of the slab by 0.96 Å, so it doesn't simply lie on the face as that was cut.", "CN* moves an atom of the slab by 0.82 Å, so it doesn't simply lie on the face as that was cut."]}, "run_times": ["a search for a fragment's poses with the learned potential PET-MAD (75 atoms): 228 s on 16 vCPUs (AMD EPYC).", "a search for a step's saddles with the learned potential PET-MAD (75 atoms): 663 s on 16 vCPUs (AMD EPYC).", "rev-vdW-DF2 search for a saddle and its ends in our DFT code, with the learned potential PET-MAD choosing the steps (75 atoms): 613 s on 16 vCPUs (AMD EPYC).", "rev-vdW-DF2 relaxation of a slab in our DFT code (72 atoms): 25 s on 16 vCPUs (AMD EPYC).", "rev-vdW-DF2 single point on a slab in our DFT code, with a search for lower electronic states, 3 runs (72 to 75 atoms): 15 to 255 s each on 16 vCPUs (AMD EPYC).", "r²SCAN+rVV10 single point on a slab in our DFT code, with a search for lower electronic states, 2 runs (72 to 75 atoms): 68 to 157 s each on 16 vCPUs (AMD EPYC).", "optB88-vdW single point on a slab in our DFT code, with a search for lower electronic states, 2 runs (72 to 75 atoms): 23 to 43 s each on 16 vCPUs (AMD EPYC).", "RPBE single point on a slab in our DFT code, with a search for lower electronic states, 2 runs (72 to 75 atoms): 31 to 40 s each on 16 vCPUs (AMD EPYC).", "searches for saddles and their ends with a learned potential, and not DFT (75 atoms): 21 s on one shared H100.", "rev-vdW-DF2 force constants of an adsorbate by finite differences in our DFT code (75 atoms): 293 s on 16 vCPUs (AMD EPYC)."]}